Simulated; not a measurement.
{"formula": "La7OsCl12", "space_group": "R-3", "property": "Bader charges", "method": {"name": "r²SCAN+rVV10, with Bader's analysis of the density", "program": "our DFT code", "known_error": "In our tests on over 100 crystals, our DFT code's and VASP's mean charges of an element differed by 0.01 e in the median, and by about 0.3 e at most, in perchlorates, where our DFT code's match a calculation with all the electrons."}, "notes": ["A Bader charge is not an oxidation state: in a salt it's usually smaller, and in an alloy it also counts how the atoms share the space.", "Our own script averages the atoms' charges, and gives any maximum of the density on a bond between two like atoms of a non-metal or metalloid to those atoms.", "The values leave out spin–orbit coupling.", "The remaining notes are on the crystal's structure and ground state.", "The ground state's band edges weren't searched for again with spin–orbit coupling, so its gap with that may be too wide. The ground state's two gaps alone don't show whether spin–orbit coupling has inverted the bands.", "r²SCAN+rVV10 can choose the wrong magnetic order, or give one to a crystal that really has none."], "caution": "The crystal's structure or ground state is in some doubt; see the notes after the results.", "structure": {"cell": {"a": 14.954, "c": 9.96}, "sites": [["La", "3a", 0, 0, 0], ["La", "18f", 0.0333, 0.1662, 0.3351], ["Os", "3b", 0, 0, 0.5], ["Cl", "18f", 0.0266, 0.5727, 0.1625], ["Cl", "18f", 0.0392, 0.1797, 0.8479]], "relaxed_in": "r²SCAN+rVV10", "starting_structure": "a calculated one from the Alexandria database"}, "values": {"mean_charges_e": {"La": 1.69, "Os": -2.51, "Cl": -0.78}, "mean_basin_volumes_Å3": {"La": 23.5, "Os": 35.5, "Cl": 35.1}}, "ground_state": {"method": "r²SCAN+rVV10", "program": "our DFT code", "energy_above_hull_meV_per_atom": 82, "magnetic_order": "antiferromagnetic", "kind_of_order_is_decided_in_this_method": false}, "notes_on_the_results": {"notes": ["The basins leave out 3% of the cell, where the density is under 0.001 electrons per bohr³.", "The remaining notes are on the crystal's structure and ground state.", "The magnetic order is undecided, since the lowest states are too close to rank with confidence.", "In its magnetic order, a distortion shifts atoms by up to 0.01 Å, which is averaged out in the structure that is given.", "In r²SCAN+rVV10, a gap as narrow as this crystal's is often half the real one, or less."]}, "run_times": {"this_property": ["Our DFT code, r²SCAN+rVV10 single point with Bader charges (40 atoms, 108 k-points, spin-polarised): 11 min on 16 vCPUs (AMD EPYC)."]}}